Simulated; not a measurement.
{"material": "bilayer MnCoTe₄", "family": "van der Waals bilayers", "design": {"layer": "MnCoTe4"}, "joint": "bilayer MnCoTe₄", "method": "Two layers in vacuum, at 0 K, with their atoms and lattice relaxed in r²SCAN+rVV10 (PAW, 500 eV, and 700 eV for the lattice). They are also pressed up to 1.2 Å closer and relaxed again, and the lower minimum is kept. Stiffnesses are those between the layers' centres of mass, with each plane of atoms free to move as a whole, and that for shear is the mean of two directions. The parted layers keep the joint's lattice. Where a crystal has two unlike gaps that alternate, only one is calculated. Band gaps are found on a k-mesh, where any spin–orbit shift is r²SCAN's, and any shift to HSE06 is interpolated from a mesh that may be coarser. Energies and forces have no spin–orbit coupling or dipole correction. No other stacking, magnetic order or charge-density wave is sought.", "check_against_measurements": {"summary": "Against the shear modes of few-layer graphene, hBN and 18 stacks of chalcogenides, measured by Raman scattering or pump and probe, the mean shear stiffness was 38% off in a change between two of them, and it met the check's bar only without Bi₂Te₃ (Zhao et al., 2014), which had been set aside beforehand. It was too low in every case, and by 26 to 62% in the tellurides, among them MnBi₂Te₄ (Bartram et al., 2022), the only magnet or ternary, and one crystal's softer direction was threefold off (Froehlicher et al., 2017). Against breathing modes the normal stiffness was too low in 17 of 20 crystals, and most of its error is from Bi₂Te₃ and MnBi₂Te₄, whose measurements others contradict. The gap was 0.15 Å wider on average than 26 bulk crystals' (Crystallography Open Database), or 0.08 Å without the four whose outermost atoms are pnictogens. The work of separation missed its bar, and at 0.19 J/m² off in a change did no better than predicting none.", "properties": {"shear stiffness": {"bar": "met", "least_change_taken_as_resolved": "40%"}, "normal stiffness": {"bar": "missed, with an error in a change of 76% on all 20 crystals, against a bar of 28%, and 104% for predicting no change", "least_change_taken_as_resolved": "80%"}, "gap between the layers": {"bar": "missed, with an error in a change of 0.33 Å, against a bar of 0.15, and 0.64 for predicting no change", "least_change_taken_as_resolved": "0.35 Å"}}, "failed": {"work of separation": "an error in a change of 0.19 J/m², against a bar of 0.10 and 0.19 for predicting no change"}}, "start": "The layers began as they lie in a library's structure of the crystal, which a learned potential had relaxed. The library doesn't list that structure as measured. Their gap began at 2.80 Å. Once relaxed, they were pressed 1.0 Å closer and relaxed again, which led to the same energy, within 0.002 J/m².", "spins": "The spins began parallel. The cell's moment is 5.76 μB.", "k_mesh": [14, 8], "values": {"normal_stiffness_GPa_per_nm": 88.1, "breathing_mode_per_cm": 34.3, "breathing_mode_share_of_rigid_motion": 0.99, "shear_stiffness_GPa_per_nm": 15.7, "shear_modes_per_cm": [13.6, 15.4], "gap_between_outermost_nuclei_angstrom": 2.919, "nearest_atoms": "Te–Te", "nearest_distance_angstrom": 3.6, "work_of_separation_J_per_m2": 0.5, "rigid_pull_angstrom_and_J_per_m2": [[-0.361, 0.0813], [-0.181, 0.0178], [-0.001, 0.0], [0.179, 0.0131], [0.359, 0.0458], [0.539, 0.0892], [0.719, 0.1362], [0.899, 0.1829], [1.079, 0.2261]], "one_layer_as_it_lies_in_the_joint": {"method": "r²SCAN+rVV10 without spin–orbit coupling", "band_gap_eV": 0}, "bilayer": {"method": "r²SCAN+rVV10 without spin–orbit coupling", "band_gap_eV": 0}}, "structure_before_relaxing": {"lattice_angstrom": [[3.8606, 0.0, 0.0], [0.0, 6.7141, 0.0], [0.0, 0.0, 22.68]], "symbols": ["Co", "Te", "Te", "Te", "Te", "Mn", "Co", "Te", "Te", "Te", "Te", "Mn"], "positions_angstrom": [[0.0, 0.0, 8.534], [0.0, 4.548, 9.942], [1.93, 5.664, 7.197], [0.0, 2.166, 7.127], [1.93, 1.05, 9.872], [1.93, 3.357, 8.534], [0.0, 0.048, 14.146], [0.0, 4.596, 15.553], [1.93, 5.712, 12.808], [0.0, 2.214, 12.738], [1.93, 1.097, 15.483], [1.93, 3.405, 14.146]], "layer": [0, 0, 0, 0, 0, 0, 1, 1, 1, 1, 1, 1]}, "structure": {"lattice_angstrom": [[3.7591, 0.0, 0.0], [0.0, 6.5683, 0.0], [0.0, 0.0, 25.92]], "symbols": ["Co", "Te", "Te", "Te", "Te", "Mn", "Co", "Te", "Te", "Te", "Te", "Mn"], "positions_angstrom": [[0.0, -0.035, 10.084], [0.0, 4.436, 11.501], [1.88, 5.552, 8.621], [0.0, 2.037, 8.543], [1.88, 0.987, 11.442], [1.88, 3.262, 10.007], [0.0, 0.082, 15.837], [0.0, 4.578, 17.378], [1.88, 5.628, 14.479], [0.0, 2.179, 14.42], [1.88, 1.062, 17.3], [1.88, 3.353, 15.914]], "layer": [0, 0, 0, 0, 0, 0, 1, 1, 1, 1, 1, 1]}, "run_times": ["r²SCAN+rVV10 relaxation of the lattice in the DFT code, 2 runs (12 atoms): 275 to 408 s each on 16 vCPUs (AMD EPYC).", "r²SCAN+rVV10 relaxation, 3 runs (6 to 12 atoms): 42 to 156 s each on 16 vCPUs (AMD EPYC).", "r²SCAN+rVV10 single points, 27 runs (12 atoms): 64 to 263 s each on 16 vCPUs (AMD EPYC, Intel Xeon).", "a step, with no result, 2 runs: 100 to 173 s each on 16 vCPUs (AMD EPYC).", "r²SCAN+rVV10 relaxation of the lattice in the DFT code, 2 runs (12 atoms): 525 to 959 s each on 16 vCPUs (AMD EPYC).", "r²SCAN+rVV10 relaxation, 3 runs (6 to 12 atoms): 68 to 275 s each on 16 vCPUs (AMD EPYC).", "r²SCAN+rVV10 single points, 29 runs (12 atoms): 116 to 510 s each on 16 vCPUs (AMD EPYC, Intel Xeon).", "r²SCAN+rVV10 band edges, 2 runs (6 to 12 atoms): 39 to 149 s each on 16 vCPUs (AMD EPYC)."]}